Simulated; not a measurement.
{"formula": "LaNiIr", "space_group": "Imma", "property": "relaxed structure and formation energy", "method": {"name": "r²SCAN", "program": "dft", "known_error": "On alloys and other crystals with few anions or none in our tests, it missed measured formation enthalpies by 0.05 eV per atom and volumes by 1.5% on average. Its competing phases and elements may have used one too. Put on one zero, their energies agreed within 0.13 meV per atom in nine of ten, but about one magnetic run in fifty ended in another state."}, "notes": ["A learned potential took the relaxation's first steps, and DFT finished it. No distortion of lower symmetry was looked for, except any that an order of spins or orbitals brings, so the crystal may be unstable against one.", "The values with spin–orbit coupling rest on a further run, with no atom moved. All the others leave it out.", "The hull is built from a list of measured and predicted phases of these elements, in the same method. Most of those were relaxed by a learned potential and then loosely by DFT, which in a few left the potential's cell as it was.", "In our tests the cohesive energies of 22 transition metals missed by 0.4 eV per atom on average, and a compound carries its elements' errors in proportion.", "The states at the Fermi level are averaged over about 0.1 eV.", "The formation energy is relative to double hcp La, ferromagnetic fcc Ni and fcc Ir.", "Our list of phases has no other structure of this formula, so none was compared."], "values": {"formation_energy_eV_per_atom": -0.568, "energy_above_hull_meV_per_atom": 5, "cohesive_energy_eV_per_atom": 5.8, "band_gap_eV": 0.0, "states_at_fermi_level_per_eV_per_atom": 0.67, "unenhanced_sommerfeld_coefficient_mJ_per_K2_per_mol_of_atoms": 1.58, "density_g_per_cm3": 12.26, "volume_Å3_per_atom": 17.6, "magnetic_order": "none", "formation_energy_with_spin_orbit_eV_per_atom": -0.562, "band_gap_with_spin_orbit_eV": 0.0, "states_at_fermi_level_with_spin_orbit_per_eV_per_atom": 0.65, "dimensions_of_bonding": 3, "is_polar": false, "nearest_neighbours_Å": {"Ni–Ni": 2.59, "Ni–Ir": 2.65, "La–Ni": 3.05}, "neighbours": {"La": "6 Ni (2 at 3.05 and 4 at 3.18 Å), 6 Ir (4 at 3.07 and 2 at 3.12 Å) and 4 La (2 at 3.22 and 2 at 3.29 Å)", "Ni": "2 Ni at 2.59 Å, 4 Ir at 2.65 Å and 6 La (2 at 3.05 and 4 at 3.18 Å) [icosahedron]", "Ir": "4 Ni at 2.65 Å, 2 Ir at 2.74 Å and 6 La (4 at 3.07 and 2 at 3.12 Å) [icosahedron]"}, "lowest_mixture_of_other_formulas": [{"formula": "LaIr", "space_group": "P6_3/mmc", "share_of_atoms": 0.333, "formation_energy_eV_per_atom": -0.8, "structure_is_from": "Alexandria"}, {"formula": "LaNi5", "space_group": "P6/mmm", "share_of_atoms": 0.333, "formation_energy_eV_per_atom": -0.235, "structure_is_from": "the Materials Project"}, {"formula": "La2NiIr3", "space_group": "R-3m", "share_of_atoms": 0.333, "formation_energy_eV_per_atom": -0.683, "structure_is_by_analogy": true}], "energy_above_that_mixture_meV_per_atom": 5}, "structure": {"cell": {"a": 5.185, "b": 5.49, "c": 7.42}, "sites": [["La", "4e", 0, 0.25, 0.6217], ["Ni", "4c", 0.25, 0.25, 0.25], ["Ir", "4a", 0, 0, 0]], "relaxed_in": "r²SCAN", "before_relaxation": {"source": "a calculated one from the Alexandria database", "space_group": "Imma", "cell": {"a": 5.235, "b": 5.507, "c": 7.469}, "sites": [["La", "4e", 0, 0.25, 0.623], ["Ni", "4c", 0.25, 0.25, 0.25], ["Ir", "4a", 0, 0, 0]]}}, "notes_on_the_results": {"notes": ["The relaxed crystal is itself among the listed phases, one from Alexandria.", "No lower state came from starting with parallel or opposed spins."]}, "run_times": {"relaxation_and_ground_state": ["The learned potential PET-OMat, first guess at the structure, which DFT may not use (6 atoms): 12 s on 4 vCPUs (AMD EPYC).", "r²SCAN single point, 10 runs: from 6 s (6 atoms, 384 k-points, light settings) to 32 s (12 atoms, 150 k-points, spin-polarised, light settings) on 4 vCPUs (AMD EPYC), summing to 2.6 min.", "r²SCAN single point, 2 runs (12 atoms, 192 k-points, spin-polarised, light settings): 19 to 21 s each on 16 vCPUs (AMD EPYC).", "r²SCAN relaxation (6 atoms, 7×7×7 k-mesh, 5 steps): 19 s on 4 vCPUs (AMD EPYC).", "r²SCAN single point with band energies (6 atoms, 432 k-points, bands at 322 k-points): 10 s on 16 vCPUs (Intel Xeon).", "r²SCAN single point with density of states (6 atoms, 192 k-points, 1,536-point k-mesh for the density of states): 21 s on 4 vCPUs (AMD EPYC).", "r²SCAN+SOC single point with density of states (6 atoms, 192 k-points, 1,536-point k-mesh for the density of states): 24 s on 16 vCPUs (AMD EPYC).", "Together these used 34 vCPU-minutes."]}}